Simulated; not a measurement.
{"formula": "KGeON", "space_group": "Pca2_1", "property": "infrared spectrum", "method": {"name": "r²SCAN, from the harmonic vibrations at Γ and the Born charges", "program": "dft", "known_error": "In our tests of r²SCAN on 200 measured infrared and Raman lines of 41 crystals, half of the frequencies were within 1.6% and nine in ten within 7%, soft ones worst, but no intensity was compared with a measurement."}, "notes": ["By symmetry, the optical modes are 12A2, seen in Raman spectra alone; and 11A1 + 11B1 + 11B2, seen in both Raman and infrared spectra.", "Only a few kinds of bond are examined in naming a mode's motion, so it may also stretch others.", "The lines are at their harmonic, transverse frequencies. Stability away from Γ wasn't calculated. Intensities are areas, averaged over directions and for a mole of the formula as it's written. A relative one has the largest as 100, and is null where symmetry forbids the line. Brackets give the direction of the field that is absorbed. Only the main shares of the kinetic energy are given.", "The remaining notes are on the crystal's structure and ground state.", "The gap in r²SCAN is typically 20 to 30% too narrow, by our tests."], "caution": "Some of these results are doubtful; see the notes after them.", "structure": {"cell": {"a": 5.744, "b": 8.073, "c": 5.23}, "sites": [["K", "4a", 0.0461, 0.1372, 0], ["Ge", "4a", 0.091, 0.5949, 0.0302], ["O", "4a", 0.0295, 0.8044, 0.9964], ["N", "4a", 0.127, 0.5413, 0.3748]], "relaxed_in": "r²SCAN", "starting_structure": "a calculated one from the Materials Project"}, "values": {"infrared_active_lines": 33, "strongest_line_cm-1": 685, "its_intensity_km_per_mol": 594, "total_intensity_km_per_mol": 2436, "highest_polar_longitudinal_frequency_cm-1": 864, "lines": [{"frequency_cm-1": 74, "symmetry": "B1 (∥ a)", "relative_intensity": 0, "raman_active": true, "kinetic_energy": "K 64%, Ge 20%"}, {"frequency_cm-1": 101, "symmetry": "A2", "relative_intensity": null, "raman_active": true, "kinetic_energy": "K 93%"}, {"frequency_cm-1": 107, "symmetry": "A1 (∥ c)", "relative_intensity": 0, "raman_active": true, "kinetic_energy": "K 92%"}, {"frequency_cm-1": 110, "symmetry": "A2", "relative_intensity": null, "raman_active": true, "kinetic_energy": "K 68%, O 15%"}, {"frequency_cm-1": 117, "symmetry": "B2 (∥ b)", "relative_intensity": 0, "raman_active": true, "kinetic_energy": "K 78%, O 15%"}, {"frequency_cm-1": 117, "symmetry": "A1 (∥ c)", "relative_intensity": 0, "raman_active": true, "kinetic_energy": "K 56%, Ge 21%, N 16%"}, {"frequency_cm-1": 120, "symmetry": "B1 (∥ a)", "relative_intensity": 6, "raman_active": true, "kinetic_energy": "K 49%, O 24%, Ge 18%"}, {"frequency_cm-1": 137, "symmetry": "B2 (∥ b)", "relative_intensity": 2, "raman_active": true, "kinetic_energy": "K 94%"}, {"frequency_cm-1": 150, "symmetry": "A2", "relative_intensity": null, "raman_active": true, "kinetic_energy": "K 92%"}, {"frequency_cm-1": 154, "symmetry": "A1 (∥ c)", "relative_intensity": 0, "raman_active": true, "kinetic_energy": "Ge 39%, O 35%, K 19%"}, {"frequency_cm-1": 168, "symmetry": "A1 (∥ c)", "relative_intensity": 0, "raman_active": true, "kinetic_energy": "K 69%, Ge 21%"}, {"frequency_cm-1": 171, "symmetry": "B1 (∥ a)", "relative_intensity": 0, "raman_active": true, "kinetic_energy": "K 75%"}, {"frequency_cm-1": 179, "symmetry": "B1 (∥ a)", "relative_intensity": 0, "raman_active": true, "kinetic_energy": "K 73%"}, {"frequency_cm-1": 182, "symmetry": "B2 (∥ b)", "relative_intensity": 11, "raman_active": true, "kinetic_energy": "K 75%"}, {"frequency_cm-1": 192, "symmetry": "A2", "relative_intensity": null, "raman_active": true, "kinetic_energy": "O 49%, Ge 38%"}, {"frequency_cm-1": 201, "symmetry": "A2", "relative_intensity": null, "raman_active": true, "kinetic_energy": "O 41%, K 26%, Ge 26%"}, {"frequency_cm-1": 214, "symmetry": "A1 (∥ c)", "relative_intensity": 0, "raman_active": true, "kinetic_energy": "N 32%, K 29%, O 26%"}, {"frequency_cm-1": 221, "symmetry": "B2 (∥ b)", "relative_intensity": 0, "raman_active": true, "kinetic_energy": "Ge 53%, O 29%"}, {"frequency_cm-1": 234, "symmetry": "A2", "relative_intensity": null, "raman_active": true, "kinetic_energy": "Ge 66%, O 22%"}, {"frequency_cm-1": 235, "symmetry": "B1 (∥ a)", "relative_intensity": 12, "raman_active": true, "kinetic_energy": "Ge 58%, O 39%"}, {"frequency_cm-1": 247, "symmetry": "B2 (∥ b)", "relative_intensity": 0, "raman_active": true, "kinetic_energy": "O 65%, Ge 30%"}, {"frequency_cm-1": 248, "symmetry": "A1 (∥ c)", "relative_intensity": 0, "raman_active": true, "kinetic_energy": "Ge 72%, O 25%"}, {"frequency_cm-1": 281, "symmetry": "B1 (∥ a)", "relative_intensity": 0, "raman_active": true, "kinetic_energy": "O 75%, Ge 16%"}, {"frequency_cm-1": 286, "symmetry": "A1 (∥ c)", "relative_intensity": 21, "raman_active": true, "kinetic_energy": "O 74%, Ge 20%"}, {"frequency_cm-1": 287, "symmetry": "A2", "relative_intensity": null, "raman_active": true, "kinetic_energy": "Ge 39%, N 33%, O 27%"}, {"frequency_cm-1": 287, "symmetry": "B2 (∥ b)", "relative_intensity": 0, "raman_active": true, "kinetic_energy": "O 68%, Ge 24%"}, {"frequency_cm-1": 317, "symmetry": "A2", "relative_intensity": null, "raman_active": true, "kinetic_energy": "Ge 55%, O 35%"}, {"frequency_cm-1": 335, "symmetry": "B1 (∥ a)", "relative_intensity": 25, "raman_active": true, "kinetic_energy": "N 69%, Ge 16%"}, {"frequency_cm-1": 338, "symmetry": "A1 (∥ c)", "relative_intensity": 22, "raman_active": true, "kinetic_energy": "N 45%, O 33%, Ge 21%"}, {"frequency_cm-1": 367, "symmetry": "B2 (∥ b)", "relative_intensity": 1, "raman_active": true, "kinetic_energy": "Ge 78%, O 18%"}, {"frequency_cm-1": 384, "symmetry": "A2", "relative_intensity": null, "raman_active": true, "kinetic_energy": "N 47%, Ge 33%, O 20%"}, {"frequency_cm-1": 397, "symmetry": "B2 (∥ b)", "relative_intensity": 6, "raman_active": true, "kinetic_energy": "N 85%"}, {"frequency_cm-1": 400, "symmetry": "B1 (∥ a)", "relative_intensity": 0, "raman_active": true, "kinetic_energy": "Ge 82%, O 18%"}, {"frequency_cm-1": 685, "symmetry": "A1 (∥ c)", "relative_intensity": 100, "raman_active": true, "kinetic_energy": "N 87%", "motion": "stretches Ge–N"}, {"frequency_cm-1": 725, "symmetry": "B1 (∥ a)", "relative_intensity": 99, "raman_active": true, "kinetic_energy": "N 77%", "motion": "stretches Ge–N"}, {"frequency_cm-1": 731, "symmetry": "B2 (∥ b)", "relative_intensity": 72, "raman_active": true, "kinetic_energy": "O 55%, N 24%, Ge 21%", "motion": "stretches Ge–O"}, {"frequency_cm-1": 734, "symmetry": "A2", "relative_intensity": null, "raman_active": true, "kinetic_energy": "O 77%, Ge 17%", "motion": "stretches Ge–O"}, {"frequency_cm-1": 735, "symmetry": "B1 (∥ a)", "relative_intensity": 3, "raman_active": true, "kinetic_energy": "O 74%", "motion": "stretches Ge–O"}, {"frequency_cm-1": 754, "symmetry": "B2 (∥ b)", "relative_intensity": 4, "raman_active": true, "kinetic_energy": "N 70%, O 26%", "motion": "stretches Ge–N"}, {"frequency_cm-1": 762, "symmetry": "A1 (∥ c)", "relative_intensity": 12, "raman_active": true, "kinetic_energy": "N 93%", "motion": "stretches Ge–N"}, {"frequency_cm-1": 763, "symmetry": "A2", "relative_intensity": null, "raman_active": true, "kinetic_energy": "N 90%", "motion": "stretches Ge–N"}, {"frequency_cm-1": 797, "symmetry": "A1 (∥ c)", "relative_intensity": 0, "raman_active": true, "kinetic_energy": "O 83%, Ge 17%", "motion": "stretches Ge–O"}, {"frequency_cm-1": 813, "symmetry": "B1 (∥ a)", "relative_intensity": 1, "raman_active": true, "kinetic_energy": "N 98%", "motion": "stretches Ge–N"}, {"frequency_cm-1": 839, "symmetry": "A2", "relative_intensity": null, "raman_active": true, "kinetic_energy": "N 95%", "motion": "stretches Ge–N"}, {"frequency_cm-1": 846, "symmetry": "B2 (∥ b)", "relative_intensity": 7, "raman_active": true, "kinetic_energy": "N 94%", "motion": "stretches Ge–N"}]}, "ground_state": {"method": "r²SCAN", "program": "dft", "energy_above_hull_meV_per_atom": 0, "magnetic_order": "none"}, "notes_on_the_results": {"notes": ["The second strongest line, at 725 cm⁻¹, is 99% as strong as the strongest, so a small error could make them change places.", "The Born charges, as means over directions and each element's atoms, are 1.20 for K, 3.01 for Ge, −1.84 for O and −2.37 for N. A line's dipole needn't follow from the mean Born charges, since their principal values run from −2.38 to −1.52 for O and from −2.97 to −1.25 for N."]}, "run_times": {"this_property": ["r²SCAN DFPT Γ-point phonons, permittivity and Born charges with their ground state (16 atoms, 36 k-points, further k-points of its own for the field's response): 3.5 min on 4 vCPUs (Intel Xeon Platinum 8375C)."]}}